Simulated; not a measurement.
{"formula": "YCo2Ga", "space_group": "R-3m", "property": "plasma frequency and Fermi velocity", "method": {"name": "r²SCAN", "program": "The DFT code and BoltzTraP2 26.3.1", "known_error": "In our tests on 28 metals, its plasma frequencies missed the measured ones by 13% in the median and were mostly too high, most of all in the magnets Fe and FeSn, at 1.7 and 2.6 times the measured."}, "notes": ["BoltzTraP2 interpolated the bands from 786 irreducible k-points. The sums over the Fermi surface are at 300 K, without spin–orbit coupling. The plasma frequency is Drude's, unscreened. All electrons are taken to have one mean free path λ, which isn't calculated. Correlations that make electrons heavier are left out.", "These are the figures of the magnetic order that is given, and can change much with that order.", "The remaining notes are on the crystal's structure and ground state.", "r²SCAN puts the magnetic metals Cr, Fe and Co too low in energy beside many of their compounds, so one that has been made can seem unstable, most of all where that element is among its competing phases.", "r²SCAN can give a metal moments that are too large, or that the real one lacks, and can choose the wrong order."], "caution": "The crystal's structure or ground state is in some doubt; see the notes after the results.", "values": {"plasma_frequency_eV": 4.5, "rms_fermi_velocity_1e5_m_per_s": 5.29, "resistivity_times_mean_free_path_1e-16_ohm_m2": 15.1, "lowest_plasma_frequency_eV": 3.49, "highest_plasma_frequency_eV": 4.92, "resistivity_times_mean_free_path_along_best_axis_1e-16_ohm_m2": 13.1, "resistivity_times_mean_free_path_along_worst_axis_1e-16_ohm_m2": 21.8, "spin_polarisation_of_current_percent": 47}, "structure": {"cell": {"a": 4.138, "c": 14.578}, "sites": [["Y", "3a", 0, 0, 0], ["Co", "6c", 0, 0, 0.1833], ["Ga", "3b", 0, 0, 0.5]], "relaxed_in": "r²SCAN", "starting_structure": "a calculated one from the Alexandria database"}, "ground_state": {"method": "r²SCAN", "program": "dft", "energy_above_hull_meV_per_atom": 147, "magnetic_order": "ferromagnetic", "kind_of_order_is_decided_in_this_method": false}, "notes_on_the_results": {"notes": ["The plasma frequency is 4.92 eV in the ab plane and 3.49 along c, with a root mean square of 4.50.", "The resistivity times λ is 13.1 × 10⁻¹⁶ Ω m² in the ab plane and 21.8 along c, with a harmonic mean of 15.1.", "The mean plasma frequency is 3.85 eV for the majority spin and 2.32 eV for the minority spin, which add in squares. In these sums the two spins have 0.20 and 0.30 states per eV and atom, with root-mean-square velocities of 7.20 and 3.51 × 10⁵ m/s. With one relaxation time, the current's spin polarisation is 47%, in favour of the majority spin.", "The remaining notes are on the crystal's structure and ground state.", "Another structure of this formula, one built by analogy in space group Pmma, lies 109 meV per atom below the crystal.", "The magnetic order is undecided, since the lowest states are too close to rank with confidence."]}, "run_times": {"this_property": ["r²SCAN single point with band energies, 5 runs (4 atoms, 4,000 k-points, spin-polarised): from 10 s (bands at 320 k-points) to 28 s (bands at 299 k-points) on 16 vCPUs, summing to 96 s.", "BoltzTraP2, band interpolation and Boltzmann transport, 3 runs (4 atoms, 7 bands): from 15 s (786 irreducible k-points) to 24 s (299 irreducible k-points) on 4 vCPUs (AMD EPYC), summing to 56 s.", "Together these used 29 vCPU-minutes."]}}